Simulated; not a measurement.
{"formula": "HfTiNi", "space_group": "Cmcm", "property": "relaxed structure and formation energy", "method": {"name": "r²SCAN", "program": "dft", "known_error": "On magnetic metals in our tests, it missed measured formation enthalpies by 0.08 eV per atom and volumes by 2% on average. Its competing phases and elements may have used any of our builds. Put on one zero, their energies agreed within 0.13 meV per atom in nine of ten, but about one magnetic run in fifty ended in another state."}, "notes": ["A learned potential took the relaxation's first steps, and DFT finished it. No distortion of lower symmetry was looked for, except any that an order of spins or orbitals brings, so the crystal may be unstable against one.", "The values with spin–orbit coupling rest on a further run, with no atom moved and the spins started along c. All the others leave it out.", "The hull is built from a list of measured and predicted phases of these elements, in the same method. Most of those were relaxed by a learned potential and then loosely by DFT, which in a few left the potential's cell as it was.", "In our tests the cohesive energies of 22 transition metals missed by 0.4 eV per atom on average, and a compound carries its elements' errors in proportion.", "The states at the Fermi level are averaged over about 0.1 eV.", "The formation energy is relative to hcp Hf, ω-Ti (lower in r²SCAN than its usual form) and ferromagnetic fcc Ni.", "Our list of phases has no other structure of this formula, so none was compared."], "caution": "Some of these results are doubtful; see the notes after them.", "structure": {"cell": {"a": 4.354, "b": 10.176, "c": 4.379}, "sites": [["Hf", "4c", 0, 0.1, 0.25], ["Ti", "4c", 0, 0.4088, 0.25], ["Ni", "4c", 0, 0.752, 0.25]], "relaxed_in": "r²SCAN", "before_relaxation": {"source": "a calculated one from the Alexandria database", "space_group": "Cmcm", "cell": {"a": 4.377, "b": 10.23, "c": 4.403}, "sites": [["Hf", "4c", 0, 0.0999, 0.25], ["Ti", "4c", 0, 0.409, 0.25], ["Ni", "4c", 0, 0.752, 0.25]]}}, "values": {"formation_energy_eV_per_atom": -0.253, "energy_above_hull_meV_per_atom": 81, "cohesive_energy_eV_per_atom": 5.49, "band_gap_eV": 0.0, "states_at_fermi_level_per_eV_per_atom": 0.73, "unenhanced_sommerfeld_coefficient_mJ_per_K2_per_mol_of_atoms": 1.72, "density_g_per_cm3": 9.76, "volume_Å3_per_atom": 16.17, "magnetic_order": "antiferromagnetic", "kind_of_order_is_decided_in_this_method": false, "net_moment_μB_per_formula_unit": 0.0, "formation_energy_with_spin_orbit_eV_per_atom": -0.259, "band_gap_with_spin_orbit_eV": 0.0, "states_at_fermi_level_with_spin_orbit_per_eV_per_atom": 0.73, "dimensions_of_bonding": 3, "is_polar": false, "nearest_neighbours_Å": {"Hf–Ni": 2.66, "Ti–Ni": 2.7}, "neighbours": {"Hf": "4 Ni (2 at 2.66 and 2 at 2.67 Å), 7 Ti (2 at 2.92, 4 at 3.09 and 1 at 3.14 Å) and 2 Hf at 2.99 Å", "Ti": "4 Ni (2 at 2.70 and 2 at 2.73 Å), 2 Ti at 2.87 Å and 7 Hf (2 at 2.92, 4 at 3.09 and 1 at 3.14 Å)", "Ni": "4 Hf (2 at 2.66 and 2 at 2.67 Å), 4 Ti (2 at 2.70 and 2 at 2.73 Å) and 4 Ni at 3.09 Å"}, "lowest_mixture_of_other_formulas": [{"formula": "HfNi", "space_group": "Cmcm", "share_of_atoms": 0.667, "formation_energy_eV_per_atom": -0.5, "structure_is_from": "the Materials Project"}, {"formula": "Ti", "share_of_atoms": 0.333}], "energy_above_that_mixture_meV_per_atom": 81}, "notes_on_the_results": {"notes": ["The magnetic order is undecided, since the lowest states are too close to rank with confidence. Only some starts reach its moments, and DFT often gives such a metal moments that the real one lacks, so this one's may not be real."]}, "run_times": {"relaxation_and_ground_state": ["The learned potential PET-OMat, first guess at the structure, which DFT may not use (6 atoms): 11 s on 4 vCPUs (Intel Xeon).", "r²SCAN single point, 11 runs: from 7 s (6 atoms, 320 k-points, light settings) to 1.7 min (6 atoms, 900 k-points, spin-polarised) on 4 vCPUs (AMD EPYC), summing to 5.7 min.", "r²SCAN single point, 5 runs (12 atoms, spin-polarised, light settings): from 14 s to 28 s (both of those: 160 k-points) on 16 vCPUs (AMD EPYC), summing to 1.8 min.", "r²SCAN relaxation (6 atoms, 420 k-points, 6 steps): 20 s on 4 vCPUs (AMD EPYC).", "r²SCAN single point with band energies (6 atoms, 900 k-points, bands at 382 k-points, spin-polarised): 48 s on 16 vCPUs (AMD EPYC).", "r²SCAN single point with density of states (6 atoms, 300 k-points, 2,400-point k-mesh for the density of states, spin-polarised): 24 s on 16 vCPUs (AMD EPYC).", "r²SCAN+SOC single point with density of states (6 atoms, 300 k-points, 2,400-point k-mesh for the density of states): 74 s on 16 vCPUs (AMD EPYC).", "Together these used 93 vCPU-minutes."]}}